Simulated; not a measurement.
{"formula": "LiY(BH4)4", "space_group": "P-42m", "property": "electronic permittivity and Born charges", "method": {"name": "HSE06 perturbation theory, with the ions held, on the structure from r²SCAN+rVV10", "program": "dft", "known_error": "In our tests of HSE06 on 19 crystals without moments, the electronic permittivity was typically 2% from the measured one, and at worst 35% too low."}, "notes": ["The indices and the reflectance, at normal incidence, hold well below the gap and above the vibrations, and the polarisability is by Clausius and Mossotti's relation. A single permittivity is a mean over directions, and the single index and the reflectance follow from the mean electronic permittivity. The principal indices are listed lowest first, and the birefringence is their spread.", "Tensors have x along a and y in the plane of a and b, and a Born tensor is that of the atom at its site's listed position, with a row for each direction of the field. An element's sites are numbered in the structure's order.", "The structure's stability wasn't tested in HSE06.", "The remaining notes are on the crystal's structure and ground state.", "The gap in r²SCAN+rVV10 is typically 20 to 30% too narrow, by our tests."], "structure": {"cell": {"a": 6.128, "c": 5.538}, "sites": [["Li", "1a", 0, 0, 0], ["Y", "1d", 0.5, 0.5, 0], ["B", "4n", 0.2517, 0.2517, 0.2197], ["H", "4n", 0.131, 0.131, 0.3258], ["H", "4n", 0.2344, 0.2344, 0.9974], ["H", "8o", 0.2131, 0.4442, 0.2664]], "relaxed_in": "r²SCAN+rVV10", "starting_structure": "a calculated one from the Materials Project"}, "values": {"electronic_permittivity": 2.49, "refractive_index": 1.58, "principal_refractive_indices": [1.529, 1.6, 1.6], "birefringence": 0.071, "reflectance_below_the_gap": 0.05, "electronic_polarisability_Å3_per_formula_unit": 16.4, "electronic_permittivity_tensor": [[2.56, 0, 0], [0, 2.56, 0], [0, 0, 2.34]], "born_charges_e": [{"site": "Li", "mean": 1.14, "tensor": [[1.34, 0, 0], [0, 1.34, 0], [0, 0, 0.74]]}, {"site": "Y", "mean": 2.76, "tensor": [[3.01, 0, 0], [0, 3.01, 0], [0, 0, 2.26]]}, {"site": "B", "mean": 0.05, "tensor": [[0.04, -0.01, 0.01], [-0.01, 0.04, 0.01], [0.01, 0.01, 0.06]]}, {"site": "H1", "mean": -0.18, "tensor": [[-0.21, -0.17, 0.08], [-0.17, -0.21, 0.08], [0.04, 0.04, -0.1]]}, {"site": "H2", "mean": -0.32, "tensor": [[-0.26, -0.17, 0.06], [-0.17, -0.26, 0.06], [0.01, 0.01, -0.45]]}, {"site": "H3", "mean": -0.26, "tensor": [[-0.19, -0.14, 0.07], [-0.05, -0.47, 0], [0.07, 0.06, -0.13]]}]}, "ground_state": {"method": "r²SCAN+rVV10", "program": "dft", "energy_above_hull_meV_per_atom": 15, "magnetic_order": "none"}, "notes_on_the_results": {"notes": ["The remaining notes are on the crystal's structure and ground state.", "The crystal's relaxation began in space group P-42c with 44 atoms in the primitive cell, and ended within 0.03 Å of the higher symmetry of space group P-42m."]}, "run_times": {"this_property": ["HSE06 single point (22 atoms, 3×3×3 k-mesh): 6 s on 16 vCPUs (AMD EPYC).", "HSE06 DFPT permittivity and Born charges with their ground state (22 atoms, 3×3×3 k-mesh, further k-points of its own for the field's response): 21 s on 16 vCPUs (AMD EPYC).", "Together these used 7.2 vCPU-minutes."]}}